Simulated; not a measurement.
{"formula": "La3SnSi", "space_group": "Cmmm", "property": "Mössbauer parameters", "of": {"nucleus": "119Sn"}, "method": {"name": "r²SCAN", "program": "dft", "known_error": "These runs use the DFT code's usual PAW data, as the ground state did."}, "notes": ["The parameters are for atoms at rest. Velocities are for the γ ray of 23.87 keV. The splitting has the sign of eQVzz, for the excited level's tabulated quadrupole moment Q of −132 mb (Stone, IAEA, INDC(NDS)-0833, 2021).", "The hyperfine field rests on the calculated magnetic order, leaves out its orbital and dipolar parts, and isn't given as a value. At Sb in Pd₂MnSb it was 15% too large (Phys. Rev. C 13, OSTI 7362589).", "The isomer shift is against CaSnO₃ or SnO₂, from the density at the nucleus by a straight line that is fitted to the measured shifts of 27 sites. How well it ranks similar crystals hasn't been tested.", "Spin–orbit coupling is left out, which can move the gradients at and beside Sn. In our tests it moved some heavy elements' by next to nothing, and Bi's in Bi₂Se₃ by over half.", "The gradients are those of the magnetic state, whose order, uneven filling of the orbitals or slight distortion can give a site a gradient or an asymmetry that the structure's symmetry forbids."], "caution": "The crystal's structure or ground state is in some doubt; see the notes after the results.", "structure": {"cell": {"a": 11.371, "b": 12.159, "c": 4.517}, "sites": [["La", "4e", 0.25, 0.25, 0], ["La", "4h", 0.1861, 0, 0.5], ["La", "4j", 0, 0.3396, 0.5], ["Sn", "4i", 0, 0.1246, 0], ["Si", "4g", 0.3923, 0, 0]], "relaxed_in": "r²SCAN", "starting_structure": "a calculated one, made by putting other elements into a structure from the Materials Project or the Crystallography Open Database and relaxing it with the learned potential PET-OMat"}, "values": {"sites": {"Sn": {"isomer_shift_mm_per_s": 1.93, "quadrupole_splitting_mm_per_s": -1.34, "Vzz_1e21_V_per_m2": 14.8, "asymmetry": 0.79, "Vzz_axis": "along b (towards a neighbouring Sn)", "contact_hyperfine_field_T": null}}}, "ground_state": {"method": "r²SCAN", "program": "dft", "energy_above_hull_meV_per_atom": 57, "magnetic_order": "antiferromagnetic"}, "notes_on_the_results": {"notes": ["At Sn the calculation gives a contact hyperfine field of zero.", "The remaining notes are on the crystal's structure and ground state.", "Only some starts reach its moments, and DFT often gives such a metal moments that the real one lacks, so this one's may not be real."]}, "run_times": {"this_property": ["r²SCAN single point with electric field gradients (10 atoms, 1,300 k-points, spin-polarised): 6.7 min on 16 vCPUs (Intel Xeon).", "r²SCAN single point with electric field gradients on a coarser k-mesh as a check (10 atoms, 640 k-points, spin-polarised): 4.6 min on 16 vCPUs (Intel Xeon).", "Together these used 3.0 vCPU-hours."]}}